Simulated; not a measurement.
{"formula": "RbWO(P2O7)", "space_group": "P2_1/c", "property": "relaxed structure and formation energy", "method": {"name": "r²SCAN+U (U = 3 eV on W)", "program": "dft", "known_error": "On oxides and halides with a U in our tests, it missed measured formation enthalpies by 0.03 eV per atom and volumes by 1% on average. Its competing phases and elements may have used any of our builds. Put on one zero, their energies agreed within 0.13 meV per atom in nine of ten, but about one magnetic run in fifty ended in another state."}, "notes": ["The values with spin–orbit coupling rest on a further run, with no atom moved and the spins started along c. All the others leave it out.", "The hull is built from a list of measured and predicted phases of these elements, in the same method. Most of those were relaxed by a learned potential and then loosely by DFT, which in a few left the potential's cell as it was.", "The energies of the metals with a U, and of O₂, F₂ and Cl₂, each have a shift that is fitted to measured formation enthalpies.", "A label such as P1 counts that element's sites, in the structure's order.", "The formation energy is relative to bcc Rb, W's fitted energy, black P (measured enthalpies usually start from red P or else from white P, which lies higher) and O₂'s fitted energy.", "Our list of phases has no other structure of this formula, so none was compared.", "The formation energy isn't corrected for spin–orbit coupling.", "The gap in r²SCAN+U may be too narrow, but a U on Mo or W can also open a gap in a crystal that is really a metal.", "The magnetic orders were compared without spin–orbit coupling, which is strong on W, and can change which is lowest.", "r²SCAN+U can choose the wrong magnetic order, or give one to a crystal that really has none.", "A U can give moments to a compound with one d electron that really has none, as it does the metal SrVO₃, and VO₂, whose ions really pair."], "caution": "Some of these results are doubtful; see the notes after them.", "structure": {"cell": {"a": 5.105, "b": 11.981, "c": 12.77, "beta": 112.93}, "sites": [["Rb", "4e", 0.2041, 0.1229, 0.4646], ["W", "4e", 0.4142, 0.1059, 0.174], ["P", "4e", 0.1023, 0.7064, 0.8336], ["P", "4e", 0.1189, 0.0721, 0.8744], ["O", "4e", 0.0625, 0.2012, 0.1363], ["O", "4e", 0.0838, 0.1833, 0.8002], ["O", "4e", 0.1421, 0.6031, 0.9018], ["O", "4e", 0.1796, 0.5366, 0.639], ["O", "4e", 0.252, 0.5158, 0.3255], ["O", "4e", 0.2993, 0.1098, 0.9929], ["O", "4e", 0.3863, 0.7483, 0.3359], ["O", "4e", 0.4832, 0.6023, 0.1819]], "relaxed_in": "r²SCAN+U (U = 3 eV on W)", "before_relaxation": {"source": "a calculated one from the Materials Project", "space_group": "P2_1/c", "cell": {"a": 5.098, "b": 11.969, "c": 12.768, "beta": 113.07}, "sites": [["Rb", "4e", 0.2008, 0.1239, 0.4624], ["W", "4e", 0.4148, 0.1078, 0.1732], ["P", "4e", 0.1026, 0.7046, 0.8349], ["P", "4e", 0.1177, 0.0712, 0.8738], ["O", "4e", 0.0633, 0.2031, 0.136], ["O", "4e", 0.081, 0.1816, 0.7989], ["O", "4e", 0.1411, 0.6014, 0.9027], ["O", "4e", 0.1809, 0.5349, 0.6406], ["O", "4e", 0.2541, 0.5165, 0.3265], ["O", "4e", 0.2955, 0.1099, 0.9921], ["O", "4e", 0.3873, 0.75, 0.3385], ["O", "4e", 0.4775, 0.6063, 0.1814]]}}, "values": {"formation_energy_eV_per_atom": -2.428, "energy_above_hull_meV_per_atom": 0, "band_gap_eV": 2.81, "gap_is_direct": false, "least_direct_gap_eV": 2.9, "density_g_per_cm3": 4.24, "volume_Å3_per_atom": 14.98, "magnetic_order": "ferromagnetic", "kind_of_order_is_decided_in_this_method": false, "net_moment_μB_per_formula_unit": 1.0, "band_gap_with_spin_orbit_eV": 2.73, "dimensions_of_bonding": 3, "is_polar": false, "nearest_neighbours_Å": {"P–O": 1.48, "W–O": 1.71, "Rb–O": 2.81}, "neighbours": {"Rb": "11 O (9 at 2.81 to 3.32 and 2 at 3.73 to 3.75 Å) [2 more O at 4.08 to 4.13 Å]", "W": "6 O (1 at 1.71 and 5 at 2.02 to 2.15 Å) [WO₆ octahedron, uneven bonds, angles 81 to 98°]", "P1 and P2": "4 O at 1.48 to 1.62 Å", "O1, O6 and O7": "1 P at 1.50 to 1.54 Å, 1 W at 2.02 to 2.15 Å (P–O–W 142 to 152°) and 1 Rb at 3.01 to 3.32 Å", "O2": "2 P at 1.60 and 1.62 Å (130° apart) and 1 Rb at 3.03 Å", "O3": "1 P at 1.48 Å and 3 Rb (1 at 2.81, 1 at 2.90 and 1 at 3.11 Å)", "O4 and O5": "1 P at 1.51 to 1.53 Å and 1 W at 2.02 to 2.03 Å (P–O–W 137 to 152°)", "O8": "1 W at 1.71 Å and 3 Rb (1 at 2.90, 1 at 3.28 and 1 at 3.73 Å)"}, "shortest_distances_of_other_pairs_Å": {"Rb–P": 3.61, "Rb–Rb": 3.91}, "lowest_mixture_of_other_formulas": [{"formula": "WO(PO4)", "space_group": "P2_12_12_1", "share_of_atoms": 0.583, "formation_energy_eV_per_atom": -2.329, "structure_is_from": "the Materials Project"}, {"formula": "RbPO3", "space_group": "P2_1/c", "share_of_atoms": 0.417, "formation_energy_eV_per_atom": -2.535, "structure_is_from": "the Materials Project"}], "energy_above_that_mixture_meV_per_atom": -13}, "notes_on_the_results": {"notes": ["DFT reaches this structure both by itself and after a learned potential has taken the relaxation's first steps. No distortion of lower symmetry was looked for, except any that an order of spins or orbitals brings, so the crystal may be unstable against one.", "Another state ties with parallel spins, which are shown by convention.", "The lowest orders that were compared lie within 1 meV per magnetic atom of each other, so in this method the crystal would order only below about 10 K, if at all, unless other pairs of spins couple more strongly.", "Through its 6 O, W shares corners with 5 P. Through its 4 O, P1 shares corners with 2 W and 1 P (P–O–P 130°). Through its 4 O, P2 shares corners with 3 W and 1 P (P–O–P 130°). That count leaves out Rb.", "The relaxed crystal is itself among the listed phases, one from the Materials Project, and the Materials Project or the COD lists a sample in its space group.", "The magnetic order is undecided, since the lowest states are too close to rank with confidence.", "The gap depends on the order: in r²SCAN+U and on the same k-points, another state, with opposed spins and no net moment, has a gap that is 0.27 eV wider.", "Occupations of the d shells' natural orbitals, out of 1 for each spin, with U = 3 eV on W: W, majority 0.98, 0.38, 0.33 × 2, 0.30 and minority 0.36, 0.30, 0.29, 0.28, 0.14.", "The electrons with a U may settle in several states, and this is the lowest that a search found in this cell.", "The band gap is indirect, from the zone-boundary point k = (0.5, 0, 0) to Γ. Both edges of the gap belong to the majority spin. The least direct gap within one spin lies at a point near k = (0.47, 0, −0.61). Here k is in the reciprocal axes of the conventional cell."]}, "run_times": {"relaxation_and_ground_state": ["The learned potential PET-MAD, first guess at the structure, which DFT may not use (48 atoms): 20 s on 4 vCPUs (AMD EPYC).", "r²SCAN+U single point, 24 runs (spin-polarised): from 12 s (48 atoms, 8 k-points, light settings) to 2.5 min (48 atoms, 72 k-points) on 16 vCPUs (AMD EPYC), summing to 12 min.", "r²SCAN+U single point (48 atoms, 12 k-points, light settings): 19 s on 4 vCPUs (AMD EPYC).", "r²SCAN+U search for the lowest filling of the orbitals, 3 runs (48 atoms, 4 k-points, spin-polarised, light settings): 44 s to 2.6 min each on 4 vCPUs (AMD EPYC), summing to 5.4 min.", "r²SCAN+U relaxation, 2 runs (48 atoms, spin-polarised): 24 s (8 k-points, 7 steps) and 64 s (12 k-points, 9 steps) on 16 vCPUs (AMD EPYC).", "r²SCAN+U single point with band energies, 4 runs (48 atoms, spin-polarised): from 37 s (8 k-points, bands at 15 k-points) to 2.1 min (72 k-points, bands at 62 k-points) on 16 vCPUs (AMD EPYC), summing to 5.0 min.", "r²SCAN+U+SOC single point with band energies (48 atoms, 8 k-points, bands at 15 k-points): 66 s on 16 vCPUs (AMD EPYC).", "Together these used 5.7 vCPU-hours."]}}